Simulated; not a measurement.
{"formula": "SrCo2GaN", "space_group": "Cmcm", "property": "magnetic moments under pressure", "method": {"name": "r²SCAN, from cells of slightly less and more volume with the shape and atoms relaxed, at 0 K", "program": "dft", "known_error": "In our tests of r²SCAN on three strongly magnetic metals, the net moment's fall with pressure was within 12% of the measured one in two of them, but three times too small in YFe₂, and in 29 crystals whose d ln m/d ln V was 1 or more, another meta-GGA found no magnetic order in half, and typically differed by a factor of two in the rest."}, "notes": ["The remaining notes are on the crystal's structure and ground state.", "r²SCAN can give a metal moments that are too large, or that the real one lacks, and can choose the wrong order.", "r²SCAN puts the magnetic metals Cr, Fe and Co too low in energy beside many of their compounds, so this crystal's energy above the hull may be too high."], "structure": {"cell": {"a": 4.008, "b": 10.888, "c": 6.845}, "sites": [["Sr", "4c", 0, 0.4487, 0.25], ["Co", "8f", 0, 0.1567, 0.0669], ["Ga", "4c", 0, 0.7294, 0.25], ["N", "4a", 0, 0, 0]], "relaxed_in": "r²SCAN", "starting_structure": "a calculated one from the Alexandria database"}, "values": {"log_moment_slope_with_log_volume": 1.71, "hydrostatic_bulk_modulus_GPa": 96.5}, "ground_state": {"method": "r²SCAN", "program": "dft", "energy_above_hull_meV_per_atom": 105, "magnetic_order": "antiferromagnetic"}, "notes_on_the_results": {"notes": ["With 2% less and more volume (steps of 0.02 in ln V), and the shape and atoms relaxed, in the same magnetic order, the pressure changes by +2.04 and −1.82 GPa, which is a bulk modulus of 96.5 GPa. Each 1% of volume changes a by 0.38%, b by 0.36% and c by 0.26%.", "The integral of the spin density's size, which is 0.70 μB per atom, changes by −3.43% when squeezed and by +3.41% when stretched, so d ln m/d ln V is 1.71."]}, "run_times": {"this_property": ["r²SCAN relaxation in a fixed cell, 6 runs (20 atoms, 288 k-points, spin-polarised): from 41 s (2 steps) to 3.8 min (4 steps) on 16 vCPUs, summing to 8.0 min."]}}